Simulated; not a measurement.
{"material": "amorphous Nb₀.₈Hf₀.₂O₂.₄ on GaN", "family": "amorphous insulators on GaN and silicon carbide", "design": {"channel": "GaN", "host": "Nb", "guest": "Hf", "share": 0.2, "nitrogen": 0}, "what": "one cell of amorphous Nb₀.₈Hf₀.₂O₂.₄", "formula": "Hf6Nb24O72", "method": "Quenched from the melt with the learned potential PET-MAD, which also gave the vibrations, and relaxed with its cell in r²SCAN (our DFT code). The gap with vibrations is from one snapshot, so its difference from the gap at rest is noisy. A gap is at Γ. It passes over one filled level for every 20 anions, and up to as many empty ones that are spread over fewer than ten atoms. Our DFT code is version 0.2.0, and VASP is version 6.6.1, in our patched build r10. PET-MAD gives forces in two ways, as the gradient of its energy and by a quicker direct prediction, which needn't agree with it. This cell was quenched with the gradient, and the glasses in the method's own check against measurements with the direct forces. The optical permittivity is from r²SCAN in VASP.", "check_against_measurements": {"summary": "Barriers for holes were compared with 18 photoemission values from three groups, mostly of simple oxides on GaN. A change of insulator within one group's values was 0.63 eV off, against 1.03 eV for predicting no change, but among the metal oxides alone it was hardly better than predicting no change. Barriers for electrons failed the same check (1.6 eV off, no better than no change), and oxynitrides, the interface's own dipole and the other properties are unchecked.", "properties": {"barrier for holes": {"bar": "missed, with an error in a change of 0.63 eV, where 0.5 was allowed and predicting no change gives 1.03", "least_change_taken_as_resolved": "0.65 eV"}}, "failed": {"barrier for electrons": "an error in a change of 1.63 eV, against a bar of 0.50 and 1.60 for predicting no change"}}, "known_limit": "Against 12 measured cases on GaN and SiC, ten of this method's conduction edges were within about 0.8 eV, as often high as low. MgO's was about 3 eV too low, and that of an oxide of Al and Ti 1.5 eV too high. So a change in the barrier for electrons between insulators was no better than predicting none.", "caveats": ["By our own rule, a cell is partly crystallised if its cations' strongest Bragg peak is over half a perfect crystal's. Glassy ones have 0.15 to 0.4 of it, and some lie between.", "The hybrid's gaps of these glasses can miss those of real films by about 2 eV either way. Silica's is 9.9 eV against a measured 8.9 (Afanas'ev and Stesmans, 2000), and MgO's barriers on GaN are 2.3 eV for holes and 0.1 for electrons, against a measured 1.2 and 2.8 (Supardan and colleagues, 2019)."], "quench_ps": 13.8, "partly_crystallised": false, "density_g_cm3": 4.767, "optical_permittivity_zz": 4.197, "gap_ev": {"r2scan": 3.362, "hse06": 4.369, "dielectric_dependent_pbe0": 5.029, "dielectric_dependent_pbe0_with_vibrations": 4.766}, "cations": {"Hf": {"anions_around": 5.833, "median_bond_angstrom": 2.091}, "Nb": {"anions_around": 5.292, "median_bond_angstrom": 1.917}}, "largest_force_left_ev_angstrom": 0.054, "structure_from_learned_potential": {"lattice_angstrom": [[11.603, 0.0, 0.0], [0.0, 11.603, 0.0], [0.0, 0.0, 11.603]], "sites_fractional": [["Hf", 0.5478, 0.6849, 0.0926], ["O", 0.5231, 0.7089, 0.5122], ["Nb", 0.5103, 0.3603, 0.1168], ["O", 0.6528, 0.6533, 0.9612], ["Nb", 0.3087, 0.9027, 0.1247], ["O", 0.5555, 0.5093, 0.1251], ["O", 0.7212, 0.0555, 0.1006], ["Nb", 0.8181, 0.5108, 0.5906], ["O", 0.67, 0.9593, 0.3209], ["O", 0.8098, 0.1768, 0.5622], ["O", 0.3652, 0.3795, 0.0482], ["Nb", 0.8474, 0.9479, 0.8178], ["O", 0.3329, 0.2135, 0.8778], ["O", 0.2831, 0.6897, 0.4912], ["O", 0.4625, 0.0888, 0.6286], ["Nb", 0.779, 0.2392, 0.712], ["Nb", 0.0038, 0.8371, 0.0279], ["Nb", 0.9155, 0.8114, 0.5306], ["Hf", 0.8012, 0.2103, 0.1562], ["Hf", 0.382, 0.7452, 0.63], ["O", 0.2595, 0.7569, 0.0986], ["O", 0.4295, 0.3149, 0.259], ["O", 0.4425, 0.5886, 0.693], ["O", 0.6164, 0.6686, 0.2772], ["O", 0.0702, 0.2606, 0.7058], ["O", 0.2803, 0.9043, 0.2872], ["O", 0.1031, 0.3498, 0.9222], ["O", 0.9307, 0.9661, 0.9583], ["O", 0.2803, 0.0611, 0.0668], ["Hf", 0.1239, 0.354, 0.5579], ["O", 0.8994, 0.328, 0.2419], ["O", 0.7096, 0.5394, 0.4701], ["Nb", 0.7473, 0.0758, 0.451], ["Nb", 0.0162, 0.0914, 0.3995], ["O", 0.4731, 0.8541, 0.126], ["O", 0.0659, 0.0898, 0.2474], ["O", 0.8204, 0.7871, 0.4019], ["Nb", 0.2703, 0.703, 0.9263], ["Nb", 0.1091, 0.1242, 0.0922], ["O", 0.8428, 0.1233, 0.3217], ["Nb", 0.5557, 0.5946, 0.4163], ["O", 0.1523, 0.0145, 0.4573], ["O", 0.3875, 0.1115, 0.4038], ["Nb", 0.8923, 0.4488, 0.1374], ["O", 0.0692, 0.8116, 0.497], ["O", 0.6857, 0.8077, 0.1261], ["O", 0.9067, 0.9856, 0.476], ["O", 0.1778, 0.263, 0.1176], ["O", 0.7279, 0.3766, 0.6501], ["Nb", 0.0219, 0.2378, 0.8512], ["O", 0.6754, 0.9816, 0.5742], ["O", 0.9222, 0.7757, 0.1514], ["O", 0.279, 0.7319, 0.7677], ["O", 0.8991, 0.6577, 0.5722], ["O", 0.4921, 0.0659, 0.1939], ["Nb", 0.2003, 0.4242, 0.0533], ["O", 0.9601, 0.178, 0.0496], ["O", 0.6301, 0.2574, 0.1967], ["O", 0.6909, 0.9503, 0.8223], ["Nb", 0.2878, 0.0449, 0.877], ["Nb", 0.2158, 0.8327, 0.4225], ["O", 0.8872, 0.0994, 0.7751], ["O", 0.0494, 0.466, 0.1109], ["O", 0.4694, 0.0507, 0.8519], ["O", 0.8287, 0.5651, 0.2293], ["O", 0.1654, 0.7087, 0.3156], ["O", 0.5575, 0.2794, 0.974], ["O", 0.3033, 0.8925, 0.9342], ["Nb", 0.6211, 0.9579, 0.1726], ["O", 0.4131, 0.589, 0.3274], ["Nb", 0.4879, 0.2193, 0.8456], ["Hf", 0.3012, 0.0797, 0.555], ["O", 0.1747, 0.4636, 0.4257], ["Nb", 0.794, 0.6353, 0.891], ["O", 0.4227, 0.6754, 0.9756], ["Nb", 0.2496, 0.5729, 0.338], ["O", 0.2438, 0.5068, 0.1917], ["O", 0.2516, 0.2388, 0.5551], ["O", 0.1247, 0.1062, 0.9109], ["Nb", 0.4955, 0.1772, 0.3117], ["O", 0.0372, 0.2321, 0.4566], ["O", 0.6216, 0.1738, 0.4189], ["Nb", 0.5687, 0.9925, 0.6997], ["O", 0.8708, 0.3084, 0.828], ["O", 0.79, 0.3509, 0.0566], ["O", 0.951, 0.4296, 0.5706], ["O", 0.8906, 0.871, 0.6813], ["O", 0.7817, 0.5744, 0.7418], ["O", 0.867, 0.778, 0.8939], ["O", 0.4979, 0.8542, 0.7017], ["Hf", 0.787, 0.7256, 0.2495], ["O", 0.4769, 0.3386, 0.734], ["O", 0.2464, 0.4493, 0.6469], ["Nb", 0.4043, 0.4481, 0.6388], ["O", 0.2541, 0.0307, 0.7251], ["O", 0.1002, 0.7471, 0.9403], ["O", 0.2267, 0.5464, 0.9453], ["O", 0.6427, 0.1692, 0.7615], ["O", 0.4795, 0.458, 0.4958], ["O", 0.8797, 0.5481, 0.9834], ["O", 0.3232, 0.892, 0.5362], ["O", 0.1118, 0.9338, 0.097]]}, "structure_after_r2scan": {"lattice_angstrom": [[11.423, 0.029, -0.085], [0.029, 11.771, 0.192], [-0.085, 0.192, 11.539]], "sites_fractional": [["Hf", 0.5502, 0.6857, 0.0985], ["O", 0.5269, 0.7108, 0.5108], ["Nb", 0.5192, 0.3612, 0.113], ["O", 0.6546, 0.6616, 0.9659], ["Nb", 0.3077, 0.898, 0.1251], ["O", 0.5611, 0.5083, 0.1271], ["O", 0.725, 0.0547, 0.1041], ["Nb", 0.8187, 0.5154, 0.5973], ["O", 0.6647, 0.9649, 0.3275], ["O", 0.8086, 0.1778, 0.5593], ["O", 0.3698, 0.3815, 0.041], ["Nb", 0.8494, 0.9515, 0.821], ["O", 0.3326, 0.2105, 0.876], ["O", 0.2858, 0.6882, 0.4914], ["O", 0.4595, 0.0809, 0.6222], ["Nb", 0.7767, 0.2393, 0.7072], ["Nb", 0.0063, 0.8364, 0.032], ["Nb", 0.9134, 0.8163, 0.5362], ["Hf", 0.8057, 0.21, 0.1511], ["Hf", 0.3872, 0.744, 0.63], ["O", 0.2589, 0.7543, 0.1031], ["O", 0.4299, 0.3124, 0.2506], ["O", 0.4408, 0.5836, 0.6941], ["O", 0.6229, 0.6637, 0.2765], ["O", 0.0629, 0.2623, 0.7021], ["O", 0.2813, 0.9002, 0.2885], ["O", 0.108, 0.3504, 0.9171], ["O", 0.9291, 0.9668, 0.9658], ["O", 0.2811, 0.0584, 0.0644], ["Hf", 0.1231, 0.3519, 0.5534], ["O", 0.9073, 0.3187, 0.2408], ["O", 0.7099, 0.5442, 0.4735], ["Nb", 0.7413, 0.0765, 0.4522], ["Nb", 0.011, 0.0948, 0.3961], ["O", 0.4756, 0.8533, 0.1283], ["O", 0.0581, 0.0901, 0.2423], ["O", 0.8235, 0.7894, 0.4014], ["Nb", 0.2689, 0.7048, 0.9261], ["Nb", 0.1136, 0.1231, 0.0897], ["O", 0.8369, 0.1247, 0.3208], ["Nb", 0.5533, 0.5972, 0.4165], ["O", 0.1476, 0.014, 0.4539], ["O", 0.3777, 0.111, 0.3946], ["Nb", 0.8946, 0.4472, 0.144], ["O", 0.0691, 0.81, 0.5037], ["O", 0.6913, 0.8095, 0.1347], ["O", 0.9041, 0.9869, 0.476], ["O", 0.1828, 0.2582, 0.1154], ["O", 0.7262, 0.3775, 0.6464], ["Nb", 0.0198, 0.2408, 0.8514], ["O", 0.6784, 0.9803, 0.5797], ["O", 0.9311, 0.7688, 0.1567], ["O", 0.2821, 0.7339, 0.7669], ["O", 0.8902, 0.666, 0.5853], ["O", 0.4909, 0.0645, 0.1867], ["Nb", 0.2039, 0.4223, 0.0474], ["O", 0.9604, 0.1823, 0.0391], ["O", 0.6316, 0.252, 0.1957], ["O", 0.6909, 0.9519, 0.829], ["Nb", 0.2874, 0.044, 0.8741], ["Nb", 0.2149, 0.8271, 0.4235], ["O", 0.8861, 0.1019, 0.7764], ["O", 0.0522, 0.4568, 0.1099], ["O", 0.4681, 0.0498, 0.8492], ["O", 0.8409, 0.5587, 0.2433], ["O", 0.1586, 0.7076, 0.3163], ["O", 0.561, 0.2789, 0.9706], ["O", 0.3015, 0.8919, 0.9356], ["Nb", 0.6233, 0.9571, 0.1752], ["O", 0.4128, 0.6063, 0.3155], ["Nb", 0.4893, 0.2184, 0.8439], ["Hf", 0.2954, 0.078, 0.5492], ["O", 0.1817, 0.4638, 0.4226], ["Nb", 0.7954, 0.6399, 0.894], ["O", 0.4214, 0.676, 0.9812], ["Nb", 0.2495, 0.5746, 0.3288], ["O", 0.2456, 0.5049, 0.1873], ["O", 0.2518, 0.2369, 0.5552], ["O", 0.1237, 0.1073, 0.9085], ["Nb", 0.4914, 0.1723, 0.3041], ["O", 0.0359, 0.2326, 0.4518], ["O", 0.6126, 0.1733, 0.4214], ["Nb", 0.5676, 0.9899, 0.7022], ["O", 0.865, 0.3068, 0.8277], ["O", 0.7847, 0.3582, 0.0615], ["O", 0.9535, 0.4384, 0.5701], ["O", 0.894, 0.8772, 0.6858], ["O", 0.7813, 0.5654, 0.7527], ["O", 0.8692, 0.7814, 0.8965], ["O", 0.5028, 0.85, 0.705], ["Hf", 0.7958, 0.7182, 0.2546], ["O", 0.4764, 0.3359, 0.7289], ["O", 0.2404, 0.4455, 0.6497], ["Nb", 0.3993, 0.4489, 0.637], ["O", 0.2484, 0.0304, 0.7227], ["O", 0.1006, 0.7527, 0.9389], ["O", 0.222, 0.5502, 0.9433], ["O", 0.6394, 0.1668, 0.7563], ["O", 0.4688, 0.4665, 0.4899], ["O", 0.8801, 0.5558, 0.9944], ["O", 0.3219, 0.889, 0.5371], ["O", 0.1147, 0.9326, 0.1008]]}, "run_times": ["r²SCAN and HSE06 on the channel's crystal in our DFT code (4 atoms): 11 s on 16 vCPUs (Intel Xeon).", "melt and quench of the insulator on the channel with PET-MAD, 10 runs (279 atoms): 1,127 to 3,699 s each on 16 vCPUs (AMD EPYC).", "r²SCAN relaxation of the stack in our DFT code, 10 runs (369 atoms): 445 to 781 s each on 16 vCPUs (AMD EPYC, Intel Xeon).", "melt, quench and vibrations of the glass with PET-MAD, on its energy's gradient, 6 runs (102 atoms): 3,603 to 4,443 s each on 4 vCPUs (AMD EPYC).", "r²SCAN relaxation of the glass in our DFT code, 6 runs (102 atoms): 138 to 469 s each on 16 vCPUs (AMD EPYC, Intel Xeon).", "levels of the glass in our DFT code, once with HSE06 and twice with dielectric-dependent PBE0, 6 runs (102 atoms): 282 to 791 s each on 16 vCPUs (AMD EPYC, Intel Xeon)."]}